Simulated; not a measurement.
{"formula": "Mn2VF6", "space_group": "P4_2/mnm", "property": "magnetic ordering temperature, exchange couplings and magnons", "method": {"name": "r²SCAN+U (U = 1.7 eV on Mn and 1 eV on V) fit to collinear orders' energies, with a classical Monte Carlo", "program": "The DFT code and UppASD 6.0.2", "known_error": "On oxides and fluorides with a U it was mostly too low, and came within a quarter of the measured ordering temperature for 7 of 9 in our first test but only 1 of 11 in a second, where it gave 0.1 to 2 times the measured one, and it was far too high for a ferromagnetic iodide."}, "notes": ["The couplings are from the energies of collinear orders, with the relaxed crystal held. 23 runs were made, in cells of up to 36 atoms. The k-meshes have 24 to 75 points.", "The magnons are from linear spin-wave theory without anisotropy.", "The Curie–Weiss temperature is much rougher than an ordering temperature, and can have the wrong sign where couplings compete.", "A coupling's neighbours are the number of such pairs that an atom of its first site has, on average.", "With a U the couplings and magnons may still be too strong. Classical spins order too low, which can hide that in the temperature.", "The remaining notes are on the crystal's structure and ground state.", "In our tests on five chlorides and bromides, the gap in r²SCAN with a U was up to 1.5 eV too narrow. We have tested no fluoride, whose gap may be several eV too narrow.", "r²SCAN+U can choose the wrong magnetic order, or give one to a crystal that really has none."], "structure": {"cell": {"a": 4.859, "c": 9.896}, "sites": [["Mn", "4e", 0, 0, 0.3339], ["V", "2a", 0, 0, 0], ["F", "4f", 0.3031, 0.3031, 0], ["F", "8j", 0.3069, 0.3069, 0.3354]], "relaxed_in": "r²SCAN+U (U = 1.7 eV on Mn and 1 eV on V)", "starting_structure": "a calculated one from the Alexandria database"}, "values": {"neel_temperature_K": 40, "mean_field_temperature_K": 53, "curie_weiss_temperature_K": -40, "model_keeps_the_order": true, "magnon_bandwidth_meV": 7.4, "fastest_magnon_speed_km_per_s": 2.0, "slowest_magnon_speed_km_per_s": 1.6, "mean_spins_with_what_they_induce_μB": {"Mn": 5.0, "V": 3.0}, "chief_couplings": [{"pair": "Mn–Mn", "distance_Å": 3.29, "neighbours": 1, "spins": "parallel", "J_meV": 1.12}, {"pair": "Mn–Mn", "distance_Å": 3.82, "neighbours": 4, "spins": "opposed", "J_meV": -2.14}, {"pair": "Mn–Mn", "distance_Å": 4.86, "neighbours": 4, "spins": "parallel", "J_meV": 0.01}, {"pair": "Mn–Mn", "distance_Å": 5.87, "neighbours": 4, "spins": "parallel", "J_meV": -0.01}, {"pair": "Mn–Mn", "distance_Å": 6.02, "neighbours": 8, "spins": "opposed", "J_meV": 0.02}, {"pair": "Mn–Mn", "distance_Å": 6.87, "neighbours": 2, "spins": "parallel", "J_meV": -0.09}, {"pair": "Mn–V", "distance_Å": 3.3, "neighbours": 1, "spins": "parallel", "J_meV": 0.71}, {"pair": "Mn–V", "distance_Å": 3.81, "neighbours": 4, "spins": "opposed", "J_meV": -1.15}, {"pair": "Mn–V", "distance_Å": 5.88, "neighbours": 4, "spins": "parallel", "J_meV": 0.02}, {"pair": "V–V", "distance_Å": 4.86, "neighbours": 4, "spins": "parallel", "J_meV": 0.01}, {"pair": "V–V", "distance_Å": 6.02, "neighbours": 8, "spins": "opposed", "J_meV": 0.01}]}, "ground_state": {"method": "r²SCAN+U", "program": "dft", "energy_above_hull_meV_per_atom": 2, "magnetic_order": "antiferromagnetic"}, "notes_on_the_results": {"notes": ["They are fitted to E = −Σ J e·e over pairs of unit vectors, so a positive J favours parallel spins. There are 16 couplings, out to 6.9 Å, which take in those of longer bonds. Of the couplings, 3 are too small to tell from none, and taken as none. The fit misses the energies by 0.01 meV per spin, where those energies span 12 meV per spin.", "All of one atom's couplings add up to: Mn +14.7, V +10.7 meV. In such a sum each counts as positive where it favours this order. In the model, parallel spins lie 12 meV per spin above this order, with the structure held.", "In the model this order is stable against every small turn, so no spiral, canting or other order lies lower.", "With the same couplings, quantum spins that all had one S would have mean-field and Curie–Weiss temperatures (S + 1)/S times as large as these classical ones. But the model's moments differ in size, and if the real spins do too, no such factor holds."]}, "run_times": {"this_property": ["r²SCAN+U single point, 10 runs (spin-polarised): from 11 s (18 atoms, 75 k-points) to 42 s (36 atoms, 32 k-points) on 4 vCPUs (AMD EPYC), summing to 4.1 min.", "r²SCAN+U single point, 13 runs (36 atoms, spin-polarised): from 10 s to 32 s (both of those: 36 k-points) on 16 vCPUs (AMD EPYC), summing to 3.6 min.", "UppASD, classical Heisenberg Monte Carlo temperature scan with the model's ground state and spin waves (6 spins and 94 couplings per cell, supercells of some thousands of spins): 19 s on 16 vCPUs (AMD EPYC).", "Together these used 79 vCPU-minutes."]}}